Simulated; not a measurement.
{"formula": "K2Fe(SO4)2·2H2O", "space_group": "P-1", "property": "dielectric response", "method": {"name": "r²SCAN+U (U = 2.5 eV on Fe) finite displacements for the vibrations and the Born charges, by forces and Berry phases, and HSE06 perturbation theory for the electronic permittivity, at 0 K, in its magnetic order", "program": "dft", "known_error": "In our tests of this method on magnetic insulators in which HSE06 gave a value, most of them with a U, the electronic permittivity was typically 5% from the measured one (12 crystals, whose mean errors reached 10%), and the static one typically 7% (15, many measured at room temperature, whose mean errors reached 21%), but no tested crystal was molecular or hydrogen-bonded."}, "notes": ["Perturbation theory here doesn't take r²SCAN with spin, so the electronic permittivity is HSE06's, on the same structure.", "Harmonic stretches of bonds to H lie several per cent above the real ones.", "Any group that turns in the real crystal, and would add to the static permittivity, is held here in one orientation.", "The indices and the reflectance, at normal incidence, hold well below the gap and above the vibrations, and the polarisability is by Clausius and Mossotti's relation. A single permittivity is a mean over directions, and the single index and the reflectance follow from the mean electronic permittivity. The principal indices are listed lowest first, and the birefringence is their spread.", "Tensors have x along a and y in the plane of a and b, and a Born tensor is that of the atom at its site's listed position, with a row for each direction of the field. An element's sites are numbered in the structure's order.", "The listed frequencies are harmonic, at Γ and transverse, with each degenerate set given once. Stability away from Γ wasn't calculated.", "The remaining notes are on the crystal's structure and ground state.", "In our tests on oxides, the gap in r²SCAN with a U missed measured ones by 0.5 eV on average, and was about as often too wide as too narrow.", "r²SCAN+U can choose the wrong magnetic order, or give one to a crystal that really has none."], "values": {"static_permittivity": 6.09, "electronic_permittivity": 2.36, "ionic_permittivity": 3.73, "refractive_index": 1.54, "principal_refractive_indices": [1.507, 1.544, 1.557], "birefringence": 0.05, "reflectance_below_the_gap": 0.045, "electronic_polarisability_Å3_per_formula_unit": 16.5, "static_permittivity_tensor": [[6.0, -0.28, -0.58], [-0.28, 5.46, 0.44], [-0.58, 0.44, 6.8]], "electronic_permittivity_tensor": [[2.36, -0.06, -0.02], [-0.06, 2.31, 0.01], [-0.02, 0.01, 2.41]], "born_charges_e": [{"site": "K1", "mean": 1.21, "tensor": [[1.3, 0.09, -0.01], [0.1, 1.19, 0.05], [0, 0.05, 1.16]]}, {"site": "K2", "mean": 1.22, "tensor": [[1.31, 0.07, 0.01], [0.09, 1.19, 0.04], [0, 0.03, 1.15]]}, {"site": "Fe", "mean": 2.32, "tensor": [[2.15, -0.24, -0.28], [-0.49, 2.19, 0], [-0.33, 0.16, 2.61]]}, {"site": "H1", "mean": 0.6, "tensor": [[0.67, -0.28, 0.12], [-0.3, 0.65, -0.21], [0.13, -0.21, 0.47]]}, {"site": "H2", "mean": 0.55, "tensor": [[0.32, -0.05, 0.05], [-0.06, 0.5, 0.1], [0.02, 0.02, 0.84]]}, {"site": "H3", "mean": 0.64, "tensor": [[1.04, 0.14, 0.39], [0.07, 0.32, -0.02], [0.34, 0.02, 0.56]]}, {"site": "H4", "mean": 0.65, "tensor": [[0.67, -0.12, -0.47], [-0.05, 0.42, 0.1], [-0.4, 0.17, 0.84]]}, {"site": "S1", "mean": 3.45, "tensor": [[3.32, -0.49, -0.19], [-0.06, 3.38, 0.13], [0.03, -0.06, 3.65]]}, {"site": "S2", "mean": 3.44, "tensor": [[3.34, -0.3, -0.07], [-0.15, 3.36, 0.06], [-0.31, -0.17, 3.63]]}, {"site": "O1", "mean": -1.44, "tensor": [[-1.7, 0.68, -0.33], [0.67, -1.43, 0.3], [-0.29, 0.31, -1.2]]}, {"site": "O2", "mean": -1.58, "tensor": [[-1.42, 0.53, 0.51], [0.44, -1.52, -0.66], [0.44, -0.7, -1.79]]}, {"site": "O3", "mean": -1.39, "tensor": [[-1.52, -0.42, -0.15], [-0.53, -1.44, -0.2], [-0.23, -0.21, -1.21]]}, {"site": "O4", "mean": -1.51, "tensor": [[-1.07, 0, 0.18], [0, -1.04, 0.38], [0.26, 0.49, -2.41]]}, {"site": "O5", "mean": -1.1, "tensor": [[-0.94, -0.03, 0.29], [-0.11, -1.11, -0.09], [0.24, -0.1, -1.26]]}, {"site": "O6", "mean": -1.09, "tensor": [[-1.29, -0.12, -0.17], [-0.03, -1.09, 0.14], [-0.12, 0.09, -0.89]]}, {"site": "O7", "mean": -1.48, "tensor": [[-1.04, -0.05, 0.16], [-0.09, -1.24, 0.48], [0.17, 0.58, -2.17]]}, {"site": "O8", "mean": -1.55, "tensor": [[-1.26, 0.39, 0.29], [0.35, -1.76, -0.68], [0.31, -0.7, -1.64]]}, {"site": "O9", "mean": -1.43, "tensor": [[-1.87, -0.41, 0.09], [-0.41, -1.28, -0.11], [0.19, -0.02, -1.14]]}, {"site": "O10", "mean": -1.5, "tensor": [[-2.0, 0.61, -0.4], [0.54, -1.3, 0.19], [-0.46, 0.25, -1.2]]}], "infrared_active_frequencies_cm-1": [67, 96, 98, 109, 120, 123, 130, 135, 143, 157, 158, 165, 168, 173, 185, 187, 201, 211, 217, 240, 243, 264, 325, 361, 433, 443, 466, 484, 491, 569, 590, 592, 608, 611, 623, 627, 667, 780, 865, 940, 971, 975, 1042, 1085, 1095, 1138, 1168, 1174, 1589, 1624, 3313, 3470, 3598, 3605], "permittivity_that_each_adds": [0.01, 0.06, 0.19, 0.23, 0.09, 0.03, 0.05, 0.17, 0.07, 0.15, 0.13, 0.04, 0.18, 0.26, 0.34, 0.1, 0.12, 0.1, 0.23, 0.03, 0.17, 0.13, 0.02, 0.04, 0.01, 0.01, 0.07, 0.01, 0.02, 0.09, 0.01, 0.02, 0.03, 0.02, 0.0, 0.03, 0.05, 0.01, 0.02, 0.02, 0.01, 0.01, 0.11, 0.01, 0.09, 0.0, 0.04, 0.04, 0.01, 0.0, 0.01, 0.01, 0.0, 0.01], "other_optical_frequencies_cm-1": [66, 71, 74, 88, 95, 106, 107, 113, 120, 126, 128, 140, 148, 158, 162, 168, 174, 184, 189, 205, 208, 220, 235, 243, 270, 326, 364, 432, 436, 453, 472, 482, 587, 605, 606, 608, 612, 625, 628, 670, 779, 859, 945, 973, 978, 1025, 1058, 1101, 1126, 1151, 1174, 1586, 1624, 3317, 3471, 3598, 3609], "highest_polar_longitudinal_frequency_cm-1": 3628}, "structure": {"cell": {"a": 6.493, "b": 7.298, "c": 10.683, "alpha": 72.74, "beta": 73.56, "gamma": 69.41}, "sites": [["K", "2i", 0.2091, 0.2484, 0.1004], ["K", "2i", 0.2643, 0.7386, 0.4237], ["Fe", "2i", 0.2489, 0.0246, 0.7512], ["H", "2i", 0.1561, 0.4245, 0.712], ["H", "2i", 0.2748, 0.6498, 0.857], ["H", "2i", 0.352, 0.3288, 0.7945], ["H", "2i", 0.3656, 0.6774, 0.7023], ["S", "2i", 0.2523, 0.7763, 0.075], ["S", "2i", 0.2706, 0.2265, 0.4165], ["O", "2i", 0.0727, 0.3669, 0.3645], ["O", "2i", 0.0997, 0.8799, 0.184], ["O", "2i", 0.143, 0.6561, 0.0424], ["O", "2i", 0.1967, 0.0991, 0.5475], ["O", "2i", 0.2352, 0.7256, 0.7711], ["O", "2i", 0.2864, 0.31, 0.7292], ["O", "2i", 0.3066, 0.9336, 0.9555], ["O", "2i", 0.4017, 0.0904, 0.3211], ["O", "2i", 0.4158, 0.3338, 0.4295], ["O", "2i", 0.4618, 0.6495, 0.1215]], "relaxed_in": "r²SCAN+U (U = 2.5 eV on Fe)", "starting_structure": "a calculated one from the Materials Project"}, "ground_state": {"method": "r²SCAN+U", "program": "dft", "energy_above_hull_meV_per_atom": 0, "magnetic_order": "antiferromagnetic"}, "notes_on_the_results": {"notes": ["Of the 3.73 that the ions add to the mean permittivity, 0.34 comes from the vibration at 185 cm⁻¹ (kinetic energy 74% O and 12% K). The lowest vibration that adds 0.1 or more is at 98 cm⁻¹ (65% K and 25% O), and adds 0.19. The polar vibrations' mean frequency, weighted by what each adds and taken over inverse squares, is 174 cm⁻¹. That leaves out those under 98 cm⁻¹, which together add only 0.08.", "The lowest optical vibration's kinetic energy is 48% O and 41% K, and the highest one's 93% H.", "The structure's symmetry forbids piezoelectricity.", "For comparison, the crystal was relaxed again and calculated wholly in PBEsol, with a U of 3.5 eV on Fe. Its volume there is the same. Its gap on the k-mesh is then 3.39 eV. That gives a mean electronic permittivity of 2.55 and a static one of 6.62, with the lowest vibration at 63 cm⁻¹. That relaxation, and any run in PBEsol with phonons or Berry phases, count in this record's times, but not in its values."]}, "run_times": {"this_property": ["r²SCAN+U finite-difference Γ-point phonons with their ground state (38 atoms, 24 k-points, spin-polarised): 3.7 h on 16 vCPUs (Intel Xeon).", "r²SCAN+U single point with Berry-phase polarisation, 115 runs (38 atoms, 48 k-points, spin-polarised): 27 s to 2.4 min each on 16 vCPUs, summing to 1.9 h.", "HSE06 single point (38 atoms, 8 k-points, spin-polarised): 7.0 min on 16 vCPUs (AMD EPYC).", "HSE06 DFPT permittivity and Born charges with their ground state (38 atoms, 8 k-points, further k-points of its own for the field's response, spin-polarised): 11 min on 32 vCPUs (Intel Xeon).", "PBEsol+U single point, 3 runs (38 atoms, spin-polarised): from 14 s (24 k-points) to 75 s (90 k-points) on 16 vCPUs, summing to 2.0 min.", "PBEsol+U search for the lowest filling of the orbitals (38 atoms, 8 k-points, spin-polarised, light settings): 34 s on 4 vCPUs (AMD EPYC).", "PBEsol+U relaxation (38 atoms, 24 k-points, spin-polarised, 8 steps): 1.7 min on 16 vCPUs (Intel Xeon).", "PBEsol+U single point with band energies, 2 runs (38 atoms, 90 k-points, spin-polarised): 59 s (bands at 59 k-points) and 76 s (bands at 115 k-points) on 16 vCPUs (AMD EPYC).", "PBEsol+U DFPT Γ-point phonons, permittivity and Born charges with their ground state (38 atoms, 24 k-points, spin-polarised): 2.3 h on 16 vCPUs (AMD EPYC).", "Together these used 136 vCPU-hours."]}}